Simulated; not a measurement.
{"formula": "PbCuNiF6", "space_group": "P-31c", "property": "effective masses", "method": {"name": "r²SCAN+U without spin–orbit coupling or phonons, as the bare bands' conductivity masses, averaged over each edge's carriers at 300 K", "program": "The DFT code and BoltzTraP2 26.3.1"}, "notes": ["A carrier's mass is the harmonic mean over directions.", "The distance to the next band is the least at one k-point, among the states within 0.1 eV of the edge.", "The masses are averaged over magnetic domains.", "The moments are held in their order, which a real crystal may have lost at 300 K. Another order, even of nearly the same energy, can halve or double a heavy mass.", "Values are capped at 50 mₑ. A heavier mass is only rough, and the interpolation's noise can make it far too light.", "These masses can depend strongly on the U, and with the same U two codes differed by a quarter in one of our tests. Real carriers in such a crystal may hop as small polarons, which are left out.", "The remaining notes are on the crystal's structure and ground state.", "r²SCAN+U can choose the wrong magnetic order, or give one to a crystal that really has none."], "caution": "Some of these results are doubtful; see the notes after them.", "structure": {"cell": {"a": 5.301, "c": 10.532}, "sites": [["Pb", "2b", 0, 0, 0], ["Cu", "2c", "1/3", "2/3", 0.25], ["Ni", "2d", "2/3", "1/3", 0.25], ["F", "12i", 0.0021, 0.3678, 0.6449]], "relaxed_in": "r²SCAN+U (U = 2.4 eV on Ni)", "starting_structure": "a calculated one from the Alexandria database"}, "values": {"electron_mass_mₑ": "over 50", "electron_masses_by_direction_mₑ": {"in the ab plane": "over 50", "along c": "over 50"}, "electron_density_of_states_mass_mₑ": 27, "effective_density_of_conduction_states_at_300_K_per_cm3": 3.6e+21, "distance_to_the_next_conduction_band_of_its_spin_eV": 0.0, "hole_mass_mₑ": 27, "hole_masses_by_direction_mₑ": {"in the ab plane": "over 50", "along c": 14}, "hole_density_of_states_mass_mₑ": 16, "effective_density_of_valence_states_at_300_K_per_cm3": 1.6e+21, "distance_to_the_next_valence_band_of_its_spin_eV": 0.0}, "ground_state": {"method": "r²SCAN+U", "program": "dft", "energy_above_hull_meV_per_atom": 36, "magnetic_order": "antiferromagnetic"}, "notes_on_the_results": {"notes": ["Electrons: 150 mₑ in the ab plane and 89 along c, with a harmonic mean of 120. Their density-of-states mass, with all bands and valleys, is 27.4 mₑ. At the edge's own wavevector, the next band of its spin lies 0.04 eV higher. Among the states within 0.1 eV of the edge, that vertical distance falls to zero.", "Holes: 53 mₑ in the ab plane and 13.9 along c, with a harmonic mean of 27.3. Their density-of-states mass, with all bands and valleys, is 15.9 mₑ. At the edge's own wavevector, the next band of its spin lies 0.10 eV lower. Among the states within 0.1 eV of the edge, that vertical distance falls to zero.", "The gap of these bands, 1.13 eV, is well under HSE06's, 4.03, but HSE06 can overstate the gaps of such compounds, so either may be the nearer.", "The magnetic cell is twice as large as the crystal's primitive cell. That folds the bands, so the next band can be the same one, brought from another wavevector.", "The remaining notes are on the crystal's structure and ground state.", "In its magnetic order, a distortion strains the crystal by up to 2.2% and shifts atoms by up to 0.09 Å, which is averaged out in the structure that is given.", "The crystal has moments on Cu, which has no U, and in our tests on such compounds the gap in r²SCAN+U was typically a third of HSE06's."], "on_the_method": {"known_error": "We have no test on magnets or on bands as narrow as its electrons' and holes', whose masses depend strongly on the functional and the U, and whose real carriers often hop as small polarons."}}, "run_times": {"this_property": ["r²SCAN+U single point with band energies, 6 runs (36 atoms, 72 k-points, spin-polarised): from 42 s (bands at 1 k-point) to 6.4 min (bands at 320 k-points) on 16 vCPUs (Intel Xeon), summing to 17 min.", "BoltzTraP2, band interpolation and Boltzmann transport (36 atoms, 8 bands, 122 irreducible k-points): 3 s on 4 vCPUs (Intel Xeon).", "Together these used 4.5 vCPU-hours."]}}